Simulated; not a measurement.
{"formula": "K2MnNb6Cl18", "space_group": "R-3", "property": "infrared spectrum", "method": {"name": "r²SCAN+U (U = 1.7 eV on Mn), from the harmonic vibrations at Γ and the Born charges, with those charges from Berry phases, and with the electronic permittivity in HSE06", "program": "dft", "known_error": "In our tests of r²SCAN on 200 measured infrared and Raman lines of 41 crystals, half of the frequencies were within 1.6% and nine in ten within 7%, soft ones worst, but no intensity was compared with a measurement; none of those tests was on a magnet."}, "notes": ["In our tests HSE06's electronic permittivity was 5% below the measured one in MnO, and 7 to 25% below PBEsol+U's in four oxides.", "By symmetry, the optical modes are 13Ag + 13Eg, seen in Raman spectra alone; and 13Au + 13Eu, seen in infrared spectra alone.", "Only a few kinds of bond are examined in naming a mode's motion, so it may also stretch others.", "The lines are at their harmonic, transverse frequencies. Stability away from Γ wasn't calculated. Intensities are areas, averaged over directions and for a mole of the formula as it's written. A relative one has the largest as 100, and is null where symmetry forbids the line. Brackets give the direction of the field that is absorbed. Only the main shares of the kinetic energy are given.", "The remaining notes are on the crystal's structure and ground state.", "In our tests on five chlorides and bromides, the gap in r²SCAN with a U was up to 1.5 eV too narrow.", "r²SCAN+U can choose the wrong magnetic order, or give one to a crystal that really has none."], "caution": "The crystal's structure or ground state is in some doubt; see the notes after the results.", "values": {"infrared_active_lines": 26, "strongest_line_cm-1": 336, "its_intensity_km_per_mol": 790, "total_intensity_km_per_mol": 4213, "highest_polar_longitudinal_frequency_cm-1": 350, "lines": [{"frequency_cm-1": 57, "symmetry": "Eg", "relative_intensity": null, "raman_active": true, "kinetic_energy": "K 50%, Cl 39%"}, {"frequency_cm-1": 58, "symmetry": "Eu (⊥ c)", "relative_intensity": 29, "raman_active": false, "kinetic_energy": "K 91%"}, {"frequency_cm-1": 63, "symmetry": "Eg", "relative_intensity": null, "raman_active": true, "kinetic_energy": "K 49%, Cl 38%"}, {"frequency_cm-1": 70, "symmetry": "Ag", "relative_intensity": null, "raman_active": true, "kinetic_energy": "K 78%, Cl 17%"}, {"frequency_cm-1": 75, "symmetry": "Au (∥ c)", "relative_intensity": 14, "raman_active": false, "kinetic_energy": "K 91%"}, {"frequency_cm-1": 79, "symmetry": "Ag", "relative_intensity": null, "raman_active": true, "kinetic_energy": "Cl 58%, Nb 22%, K 20%"}, {"frequency_cm-1": 103, "symmetry": "Eu (⊥ c)", "relative_intensity": 10, "raman_active": false, "kinetic_energy": "Cl 54%, Mn 41%"}, {"frequency_cm-1": 108, "symmetry": "Au (∥ c)", "relative_intensity": 16, "raman_active": false, "kinetic_energy": "Mn 54%, Cl 40%"}, {"frequency_cm-1": 109, "symmetry": "Eu (⊥ c)", "relative_intensity": 1, "raman_active": false, "kinetic_energy": "Cl 88%"}, {"frequency_cm-1": 114, "symmetry": "Eg", "relative_intensity": null, "raman_active": true, "kinetic_energy": "Cl 98%"}, {"frequency_cm-1": 119, "symmetry": "Eu (⊥ c)", "relative_intensity": 4, "raman_active": false, "kinetic_energy": "Cl 88%"}, {"frequency_cm-1": 127, "symmetry": "Ag", "relative_intensity": null, "raman_active": true, "kinetic_energy": "Cl 93%"}, {"frequency_cm-1": 130, "symmetry": "Au (∥ c)", "relative_intensity": 9, "raman_active": false, "kinetic_energy": "Cl 90%"}, {"frequency_cm-1": 136, "symmetry": "Ag", "relative_intensity": null, "raman_active": true, "kinetic_energy": "Cl 99%"}, {"frequency_cm-1": 141, "symmetry": "Eg", "relative_intensity": null, "raman_active": true, "kinetic_energy": "Cl 94%"}, {"frequency_cm-1": 142, "symmetry": "Au (∥ c)", "relative_intensity": 16, "raman_active": false, "kinetic_energy": "Cl 66%, Mn 20%"}, {"frequency_cm-1": 146, "symmetry": "Eu (⊥ c)", "relative_intensity": 19, "raman_active": false, "kinetic_energy": "Cl 81%"}, {"frequency_cm-1": 148, "symmetry": "Eg", "relative_intensity": null, "raman_active": true, "kinetic_energy": "Cl 75%, Nb 24%"}, {"frequency_cm-1": 149, "symmetry": "Au (∥ c)", "relative_intensity": 4, "raman_active": false, "kinetic_energy": "Cl 76%"}, {"frequency_cm-1": 153, "symmetry": "Eg", "relative_intensity": null, "raman_active": true, "kinetic_energy": "Cl 65%, Nb 35%"}, {"frequency_cm-1": 154, "symmetry": "Ag", "relative_intensity": null, "raman_active": true, "kinetic_energy": "Cl 96%"}, {"frequency_cm-1": 155, "symmetry": "Au (∥ c)", "relative_intensity": 4, "raman_active": false, "kinetic_energy": "Cl 92%"}, {"frequency_cm-1": 160, "symmetry": "Eu (⊥ c)", "relative_intensity": 35, "raman_active": false, "kinetic_energy": "Cl 56%, Nb 23%, Mn 21%"}, {"frequency_cm-1": 165, "symmetry": "Eg", "relative_intensity": null, "raman_active": true, "kinetic_energy": "Cl 64%, Nb 36%"}, {"frequency_cm-1": 166, "symmetry": "Ag", "relative_intensity": null, "raman_active": true, "kinetic_energy": "Cl 64%, Nb 36%"}, {"frequency_cm-1": 173, "symmetry": "Eg", "relative_intensity": null, "raman_active": true, "kinetic_energy": "Cl 58%, Nb 42%"}, {"frequency_cm-1": 175, "symmetry": "Ag", "relative_intensity": null, "raman_active": true, "kinetic_energy": "Cl 59%, Nb 41%"}, {"frequency_cm-1": 175, "symmetry": "Eu (⊥ c)", "relative_intensity": 15, "raman_active": false, "kinetic_energy": "Cl 59%, Nb 34%"}, {"frequency_cm-1": 179, "symmetry": "Au (∥ c)", "relative_intensity": 2, "raman_active": false, "kinetic_energy": "Cl 66%, Nb 32%"}, {"frequency_cm-1": 201, "symmetry": "Eg", "relative_intensity": null, "raman_active": true, "kinetic_energy": "Cl 58%, Nb 42%", "motion": "stretches Nb–Cl"}, {"frequency_cm-1": 203, "symmetry": "Au (∥ c)", "relative_intensity": 53, "raman_active": false, "kinetic_energy": "Cl 89%", "motion": "stretches Mn–Cl and Nb–Cl"}, {"frequency_cm-1": 209, "symmetry": "Eu (⊥ c)", "relative_intensity": 69, "raman_active": false, "kinetic_energy": "Cl 90%", "motion": "stretches Nb–Cl and Mn–Cl"}, {"frequency_cm-1": 228, "symmetry": "Ag", "relative_intensity": null, "raman_active": true, "kinetic_energy": "Cl 75%, Nb 25%"}, {"frequency_cm-1": 229, "symmetry": "Ag", "relative_intensity": null, "raman_active": true, "kinetic_energy": "Cl 78%, Nb 22%"}, {"frequency_cm-1": 233, "symmetry": "Au (∥ c)", "relative_intensity": 7, "raman_active": false, "kinetic_energy": "Nb 63%, Cl 35%"}, {"frequency_cm-1": 233, "symmetry": "Eu (⊥ c)", "relative_intensity": 27, "raman_active": false, "kinetic_energy": "Nb 59%, Cl 38%"}, {"frequency_cm-1": 248, "symmetry": "Eu (⊥ c)", "relative_intensity": 0, "raman_active": false, "kinetic_energy": "Cl 87%", "motion": "stretches Nb–Cl"}, {"frequency_cm-1": 252, "symmetry": "Au (∥ c)", "relative_intensity": 0, "raman_active": false, "kinetic_energy": "Cl 85%", "motion": "stretches Nb–Cl"}, {"frequency_cm-1": 263, "symmetry": "Eg", "relative_intensity": null, "raman_active": true, "kinetic_energy": "Cl 98%", "motion": "stretches Nb–Cl"}, {"frequency_cm-1": 265, "symmetry": "Ag", "relative_intensity": null, "raman_active": true, "kinetic_energy": "Cl 70%, Nb 30%", "motion": "stretches Nb–Cl"}, {"frequency_cm-1": 273, "symmetry": "Au (∥ c)", "relative_intensity": 16, "raman_active": false, "kinetic_energy": "Cl 74%, Nb 26%", "motion": "stretches Nb–Cl"}, {"frequency_cm-1": 275, "symmetry": "Eu (⊥ c)", "relative_intensity": 36, "raman_active": false, "kinetic_energy": "Cl 74%, Nb 26%", "motion": "stretches Nb–Cl"}, {"frequency_cm-1": 282, "symmetry": "Eg", "relative_intensity": null, "raman_active": true, "kinetic_energy": "Cl 62%, Nb 38%", "motion": "stretches Nb–Cl"}, {"frequency_cm-1": 283, "symmetry": "Ag", "relative_intensity": null, "raman_active": true, "kinetic_energy": "Cl 64%, Nb 36%", "motion": "stretches Nb–Cl"}, {"frequency_cm-1": 311, "symmetry": "Eg", "relative_intensity": null, "raman_active": true, "kinetic_energy": "Cl 97%", "motion": "stretches Nb–Cl"}, {"frequency_cm-1": 326, "symmetry": "Eu (⊥ c)", "relative_intensity": 3, "raman_active": false, "kinetic_energy": "Cl 68%, Nb 32%", "motion": "stretches Nb–Cl"}, {"frequency_cm-1": 333, "symmetry": "Au (∥ c)", "relative_intensity": 44, "raman_active": false, "kinetic_energy": "Cl 65%, Nb 35%", "motion": "stretches Nb–Cl"}, {"frequency_cm-1": 336, "symmetry": "Eu (⊥ c)", "relative_intensity": 100, "raman_active": false, "kinetic_energy": "Cl 65%, Nb 35%", "motion": "stretches Nb–Cl"}, {"frequency_cm-1": 339, "symmetry": "Au (∥ c)", "relative_intensity": 0, "raman_active": false, "kinetic_energy": "Cl 70%, Nb 30%", "motion": "stretches Nb–Cl"}, {"frequency_cm-1": 352, "symmetry": "Ag", "relative_intensity": null, "raman_active": true, "kinetic_energy": "Cl 71%, Nb 29%", "motion": "stretches Nb–Cl"}, {"frequency_cm-1": 364, "symmetry": "Eg", "relative_intensity": null, "raman_active": true, "kinetic_energy": "Cl 54%, Nb 46%", "motion": "stretches Nb–Cl"}, {"frequency_cm-1": 369, "symmetry": "Ag", "relative_intensity": null, "raman_active": true, "kinetic_energy": "Cl 55%, Nb 45%", "motion": "stretches Nb–Cl"}]}, "structure": {"cell": {"a": 9.226, "c": 25.384}, "sites": [["K", "6c", 0, 0, 0.2775], ["Mn", "3a", 0, 0, 0], ["Nb", "18f", 0.0426, 0.2007, 0.5469], ["Cl", "18f", 0.0293, 0.2436, 0.9413], ["Cl", "18f", 0.0496, 0.2355, 0.389], ["Cl", "18f", 0.0504, 0.2445, 0.1675]], "relaxed_in": "r²SCAN+U (U = 1.7 eV on Mn)", "starting_structure": "a calculated one from the Materials Project"}, "ground_state": {"method": "r²SCAN+U", "program": "dft", "energy_above_hull_meV_per_atom": 0, "magnetic_order": "ferromagnetic", "kind_of_order_is_decided_in_this_method": false}, "notes_on_the_results": {"notes": ["The Born charges, as means over directions and each element's atoms, are 1.46 for K, 3.18 for Mn, 1.98 for Nb and −1.00 for Cl. A line's dipole needn't follow from the mean Born charges, since their principal values run from 1.38 to 3.14 for Nb and from −2.73 to −0.20 for Cl.", "The remaining notes are on the crystal's structure and ground state.", "The magnetic order is undecided, since the lowest states are too close to rank with confidence. The spins lie 9.2 Å or more apart and hardly couple, so they would be paramagnetic at all but the lowest temperatures."]}, "run_times": {"this_property": ["r²SCAN+U finite-difference Γ-point phonons with their ground state (27 atoms, 50 k-points, spin-polarised): 23 min on 16 vCPUs (Intel Xeon).", "r²SCAN+U single point with Berry-phase polarisation, 28 runs (27 atoms, 4×4×4 k-mesh, spin-polarised): 34 s to 2.2 min each on 16 vCPUs, summing to 39 min.", "HSE06 single point (27 atoms, 16 k-points, spin-polarised): 45 s on 16 vCPUs (Intel Xeon).", "HSE06 DFPT permittivity and Born charges with their ground state (27 atoms, 16 k-points, further k-points of its own for the field's response, spin-polarised): 22 min on 32 vCPUs (Intel Xeon).", "Together these used 28 vCPU-hours."]}}